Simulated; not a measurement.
{"formula": "RbHgRhF6", "space_group": "P312", "property": "refractive index and optical absorption", "method": {"name": "r²SCAN by independent particles, moved to HSE06's gap, without excitons, local fields, phonons or spin–orbit coupling", "program": "dft", "known_error": "In our tests on 54 crystals with direct gaps over 1.2 eV, it missed the refractive index measured below the gap by 3% on average, while Abbe numbers were about a quarter too high, and absorption near the edge was often only half the measured."}, "notes": ["If p, d or f levels of Hg form a band edge, spin–orbit coupling mixes them, which can brighten a weak or forbidden transition, though not one that parity forbids, and can shrink the spread between polarisations.", "If this gap lies between the filled and the empty d levels of Rh, excitations within that shell can absorb light far below it.", "The onsets share the error of HSE06's gap. In our tests on 13 compounds of Ru, Rh or Os without moments, to which it gave under 2.3 eV, HSE06's gap was always wider than the measured one, by 0.35 eV on average.", "The remaining notes are on the crystal's structure and ground state.", "In our tests on compounds of Rh, Ir, Pd, Pt or Au with oxygen or a halogen, the gap in r²SCAN was typically 30 to 50% narrower than HSE06's, which may itself be too wide."], "caution": "Some of these results are doubtful; see the notes after them.", "values": {"refractive_index_at_long_wavelengths": 1.58, "electronic_permittivity": 2.5, "refractive_index_at_589_nm": 1.61, "refractive_index_at_589_nm_by_polarisation": {"across c": 1.66, "along c": 1.53}, "birefringence_at_long_wavelengths": 0.102, "birefringence_at_589_nm": 0.128, "abbe_number": 22, "onset_of_direct_absorption_at_1_per_μm_eV": 3.66, "onset_above_band_gap_eV": 0.12, "onset_of_direct_absorption_at_10_per_μm_eV": 3.97, "direct_absorption_at_589_nm_per_μm": 0, "efficiency_of_an_ideal_solar_cell_0.5_μm_thick_by_direct_absorption_percent": 0.6}, "structure": {"cell": {"a": 5.828, "c": 5.783}, "sites": [["Rb", "1a", 0, 0, 0], ["Hg", "1d", "1/3", "2/3", 0.5], ["Rh", "1f", "2/3", "1/3", 0.5], ["F", "6l", 0.3885, 0.0445, 0.6878]], "relaxed_in": "r²SCAN", "starting_structure": "a calculated one from the Alexandria database"}, "ground_state": {"method": "r²SCAN", "program": "dft", "energy_above_hull_meV_per_atom": 6, "magnetic_order": "none"}, "notes_on_the_results": {"notes": ["Every transition is moved up by 1.58 eV, which makes the least direct gap 3.63 eV, as in HSE06. The band gap in HSE06 is 3.55 eV, and without phonons nothing is absorbed between the two.", "The transition across r²SCAN's least direct gap, at Γ, is weak: its Kane energy 2|p|²/m is 0.15 eV, as a mean over polarisations (0.22 across c and 0.00 along c). That is summed over the 2 transitions within about 0.03 eV of the lowest. No transition at that point up to 3.0 eV higher has a mean Kane energy of 1 eV.", "Some polarisation reaches 1 per μm at 3.65 eV, and at 4.56 eV all of them do, a spread of 0.91 eV. By axis, it is first reached at 3.65 eV across c and 4.56 eV along c. In between, the strongest absorption falls back to 0.26 per μm, at 4.42 eV.", "Up to 11 eV, the mean ε₂, smoothed by 0.1 eV, has 6 peaks, of which the lowest in energy and the most prominent are 2.4 at 4.1 eV, 0.72 at 4.8 eV, 3.4 at 7.7 eV and 5.1 at 8.6 eV.", "Spin–orbit coupling, which is left out, narrows the least direct gap by 0.10 eV, and may move the onsets by as much."]}, "run_times": {"this_property": ["HSE06 single point (9 atoms, 4×4×4 k-mesh): 11 s on 16 vCPUs (AMD EPYC).", "r²SCAN single point with independent-particle optics (9 atoms, 5×5×5 k-mesh, 83 bands, k·p interpolation between the k-points): 18 s on 4 vCPUs (AMD EPYC).", "r²SCAN single point with independent-particle optics (9 atoms, 5×5×5 k-mesh, 1 k-point for the optics, 20 empty bands): 7 s on 4 vCPUs (AMD EPYC).", "Together these used 4.6 vCPU-minutes."]}}